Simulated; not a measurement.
{"formula": "Nd4MgIr", "space_group": "F-43m", "property": "surface energy and work function", "of": {"face": "(1 1 0)", "termination": "Mg, with Ir at 0.61 Å, 5 Nd at 1.54 Å and Nd6Mg2Ir2 at 3.44 Å beneath it as cut"}, "method": {"name": "r²SCAN on a slab", "program": "our DFT code", "known_error": "In our r²SCAN tests, work functions were 0.2 eV too low on average and up to 0.7 (37 faces of 16 crystals), and five elements' mean surface energies within 21% of measurement; compounds' are untested."}, "notes": ["The surface stress is rough: in our test on one face of a metal, it went from 0.8 to 1.9 N/m with the mesh and the thickness.", "The cut isn't flat, but goes round some atoms.", "The cut breaks 18.3 Nd–Nd (3.60 to 3.81 Å), 9.9 Nd–Mg (3.63 to 3.66 Å), 8.5 Nd–Ir (2.91 to 3.60 Å) and 4.2 Mg–Mg (3.14 Å) bonds per nm², for the two new faces together.", "The slab is bare and stoichiometric. A learned potential (PET-OMat) chose its cut and starting positions, from which r²SCAN relaxed it. A reconstruction may have been missed, and no other thickness was tried.", "The values leave out spin–orbit coupling.", "The remaining notes are on the crystal's structure and ground state.", "Nd is calculated as trivalent, with its 4f electrons held in the core, so their moment and levels are left out. Its PAW file is pslibrary's, regenerated with an added f projector that was set by agreement with VASP.", "The ground state's values with spin–orbit coupling are our DFT code's without it, plus the changes that VASP finds in r²SCAN, since our DFT code can't add it with our PAW files that hold 4f electrons in the core."], "structure": {"cell": {"a": 14.161}, "sites": [["Nd", "16e", 0.0958, 0.0958, 0.0958], ["Nd", "24f", 0.3113, 0, 0], ["Nd", "24g", 0.5615, 0.25, 0.25], ["Mg", "16e", 0.3284, 0.3284, 0.3284], ["Ir", "16e", 0.8913, 0.8913, 0.8913]], "relaxed_in": "r²SCAN", "starting_structure": "a calculated one from the Materials Project", "slab": {"atoms": 72, "thickness_A": 15.0, "surface_cell": {"a": 10.01, "b": 14.16, "gamma": 90.0}}}, "values": {"surface_energy_J_per_m2": 1.05, "work_function_eV": 3.03, "tensile_surface_stress_averaged_over_directions_N_per_m": 0.6, "outer_atoms_move_out_from_slab_middle_A": {"Mg": -0.09}}, "ground_state": {"method": "r²SCAN", "program": "our DFT code", "energy_above_hull_meV_per_atom": 0, "magnetic_order_without_4f_moments": "none"}, "run_times": {"this_property": ["The learned potential PET-OMat, first guess at the structure, which DFT may not use (24 atoms): 13 s on 4 vCPUs (Intel Xeon).", "The learned potential PET-OMat, screening and relaxations of candidate slabs, 3 runs (at most 112 atoms): from 55 s (1 face) to 3.4 min (8 faces) on 16 vCPUs (AMD EPYC), summing to 5.9 min.", "Our DFT code, r²SCAN relaxation in a fixed cell, 5 runs (cell with vacuum): from 2.0 min (48 atoms, 16 k-points, 7 steps) to 13 min (96 atoms, 12 k-points, 8 steps) on 16 vCPUs (AMD EPYC), summing to 26 min.", "Our DFT code, r²SCAN single point, 10 runs: from 62 s (48 atoms, 36 k-points, cell with vacuum) to 9.6 min (96 atoms, 24 k-points, cell with vacuum) on 16 vCPUs, summing to 33 min.", "Together these used 17 vCPU-hours.", "These runs were for 5 cuts of its faces together."]}}